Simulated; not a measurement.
{"formula": "Zr2TaMn", "space_group": "P4mm", "property": "orbital make-up of the electronic states", "method": {"name": "r²SCAN, with Löwdin's projections of the states", "program": "our DFT code", "known_error": "In our tests on 61 crystals, our DFT code and VASP agreed within 0.05 eV on a centre and 1 point on a share nine times in ten, but another choice of orbitals often changes a share by 10 to 60% of itself, and typically moves a centre by 0.1 eV, or by 0.3 for an early metal's d and 0.7 for a metal's p."}, "notes": ["Our DFT code projects the states on free atoms' orbitals, made orthogonal by Löwdin's method, and our own script averages over energy, so counts and shares are approximate.", "A shell's centre is the mean energy of the middle 80% of its filled states, over all its element's atoms, and its marks are the means around their 10% and 90% points. Its count includes its share of the bonds, so a formally empty shell has one too.", "Energies are from the Fermi level, and states are counted down to −12 eV, or −17 for Zr 4d and Ta 5d. A shell may have gaps between its marks, so its centre is a mean and needn't be a level. Weight in a distant band can pull a mark far out, and the centre too.", "Densities of states are of both spins, and are converged to about 5%, except beside narrow peaks and in dips. Those at the Fermi level are averaged over about 0.1 eV, so beside a steep edge they take in its tail.", "The rest of the states lies in shells that aren't named, such as most elements' outer s, or in no orbital, as between the atoms. Most metals' empty p shells aren't projected on, so their neighbours' counts and shares take in part of that weight.", "These states are calculated without spin–orbit coupling, which would split Ta 5d."], "values": {"filled_shells": {"Zr 4d": {"electrons_per_atom": 3.2, "centre_eV": -1.55, "lower_mark_eV": -3.3, "upper_mark_eV": -0.3}, "Ta 5d": {"electrons_per_atom": 4.0, "centre_eV": -2.18, "lower_mark_eV": -3.7, "upper_mark_eV": -0.6}, "Mn 3d": {"electrons_per_atom": 6.0, "centre_eV": -1.6, "lower_mark_eV": -3.1, "upper_mark_eV": -0.6}}, "states_at_the_fermi_level_per_eV_per_atom": 1.02, "mean_states_per_eV_per_atom_in_ranges_from_the_fermi_level": {"−1.5 to 0 eV": 1.35, "−0.3 to 0 eV": 1.08, "0 to 0.3 eV": 0.82, "0 to 1.5 eV": 0.89}, "shares_at_the_fermi_level_percent": {"Zr 4d": 53, "Mn 3d": 18, "Ta 5d": 14, "the rest": 15}, "states_at_the_fermi_level_per_eV_per_atom_of_its_element": {"Zr 4d": 1.08, "Ta 5d": 0.59, "Mn 3d": 0.75}}, "structure": {"cell": {"a": 3.138, "c": 7.454}, "sites": [["Zr", "1a", 0, 0, 0], ["Zr", "1b", 0.5, 0.5, 0.3089], ["Ta", "1a", 0, 0, 0.5896], ["Mn", "1b", 0.5, 0.5, 0.7733]], "relaxed_in": "r²SCAN", "starting_structure": "a calculated one from the Alexandria database"}, "ground_state": {"method": "r²SCAN", "program": "our DFT code", "energy_above_hull_meV_per_atom": 146, "magnetic_order": "none"}, "notes_on_the_results": {"notes": ["Within 1.5 eV of the Fermi level the density of states, per eV and atom and averaged over about 0.1 eV, is highest (1.70) at the lower end of that range. Within 1.5 eV of the Fermi level it is lowest (0.65) at +1.00 eV."]}, "run_times": {"this_property": ["Our DFT code, r²SCAN single point with density of states (4 atoms, 605 k-points, 3,969-point k-mesh for the density of states): 42 s on 4 vCPUs (Intel Xeon)."]}}